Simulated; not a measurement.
{"formula": "CdRh2O4", "space_group": "Fd-3m", "property": "surface energy and band edges", "of": {"face": "(1 1 1)", "terminations": ["Rh, with Cd at 0.63 Å beneath it as cut", "Cd, with 3 O at 0.73 Å beneath it as cut"]}, "method": {"name": "r²SCAN on a slab", "program": "dft"}, "notes": ["The cut breaks 9.0 Rh–O (2.05 Å) and 6.0 Cd–O (2.18 Å) bonds per nm², for the two new faces together.", "The slab's two sides differ, so its energy and stress are their means, and any pair of numbers is in the order of the terminations.", "The slab is bare and stoichiometric. A learned potential (PET-OMat) chose its cut.", "The remaining notes are on the crystal's structure and ground state.", "The gap of an oxide of Zn, Cd, In or tetravalent Sn in r²SCAN is often half the real one."], "caution": "Some of these results are doubtful; see the notes after them.", "values": {"mean_surface_energy_J_per_m2": null, "ionisation_energy_eV": null, "electron_affinity_eV": null}, "structure": {"origin_choice": 2, "cell": {"a": 8.795}, "sites": [["Cd", "8a", 0.125, 0.125, 0.125], ["Rh", "16d", 0.5, 0.5, 0.5], ["O", "32e", 0.2679, 0.2679, 0.2679]], "relaxed_in": "r²SCAN", "starting_structure": "a measured one from the Crystallography Open Database", "slab": {"atoms": 56, "thickness_A": 20.3, "surface_cell": {"a": 6.22, "b": 6.22, "gamma": 120.0}}}, "ground_state": {"method": "r²SCAN", "program": "dft", "energy_above_hull_meV_per_atom": 0, "magnetic_order": "none"}, "notes_on_the_results": {"notes": ["As cut, the slab has an electric field inside, from a polar cut or from charge that passes between its sides, and it wasn't relaxed. Another termination of this face needn't have one. Such a field tilts a slab's levels, and makes its energy depend on its thickness. So its figures are unreliable, and none is given as a value."], "on_the_method": {"known_error": "None applies, since it gives no value."}}, "run_times": {"this_property": ["The learned potential PET-OMat, first guess at the structure, which DFT may not use (14 atoms): 12 s on 4 vCPUs (AMD EPYC).", "The learned potential PET-OMat, screening and relaxations of candidate slabs, 3 runs (at most 128 atoms): from 2.6 min (1 face) to 7.6 min (7 faces) on 16 vCPUs (AMD EPYC), summing to 13 min.", "r²SCAN single point, 18 runs: from 14 s (56 atoms, 16 k-points, cell with vacuum) to 7.7 min (168 atoms, 35 k-points, cell with vacuum) on 16 vCPUs, summing to 35 min.", "r²SCAN single point, 8 runs: from 7 s (14 atoms, 80 k-points) to 89 s (14 atoms, 1,323 k-points) on 4 vCPUs, summing to 4.7 min.", "r²SCAN relaxation in a fixed cell, 8 runs (cell with vacuum): from 37 s (84 atoms, 4 k-points, 10 steps) to 3.0 min (168 atoms, 15 k-points, 5 steps) on 16 vCPUs (AMD EPYC), summing to 11 min.", "r²SCAN single point with band energies, 3 runs (cell with vacuum): from 4.0 min (140 atoms, 16 k-points, bands at 16 k-points) to 12 min (168 atoms, 35 k-points, bands at 14 k-points) on 16 vCPUs (Intel Xeon), summing to 23 min.", "r²SCAN single point with band energies, 2 runs (14 atoms, bands at 1 k-point): 7 s (4×4×4 k-mesh) and 8 s (5×5×5 k-mesh) on 4 vCPUs (Intel Xeon).", "HSE06 single point with band energies (14 atoms, 5×5×5 k-mesh, bands at 2 k-points): 20 s on 16 vCPUs (AMD EPYC).", "HSE06 single point, 2 runs (84 atoms, cell with vacuum): 2.2 min (4 k-points) and 11 min (8 k-points) on 16 vCPUs.", "Together these used 26 vCPU-hours.", "These runs were for 7 cuts of its faces together."]}}